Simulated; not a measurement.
{"formula": "Cs2Zn2S3", "space_group": "C2/m", "property": "relaxed structure and formation energy", "method": {"name": "r²SCAN+rVV10", "program": "dft"}, "notes": ["A learned potential took the relaxation's first steps, and DFT finished it. No distortion of lower symmetry was looked for, except any that an order of spins or orbitals brings, so the crystal may be unstable against one.", "The hull is built from a list of measured and predicted phases of these elements, in the same method. Most of those were relaxed by a learned potential and then loosely by DFT, which in a few left the potential's cell as it was.", "A label such as S1 counts that element's sites, in the structure's order.", "The formation energy is relative to bcc Cs, hcp Zn and orthorhombic S₈.", "Our list of phases has no other structure of this formula, so none was compared.", "The gap in r²SCAN+rVV10 is typically 20 to 30% too narrow, by our tests."], "structure": {"cell": {"a": 13.152, "b": 4, "c": 8.559, "beta": 123.6}, "sites": [["Cs", "4i", 0.4259, 0, 0.644], ["Zn", "4i", 0.1919, 0, 0.064], ["S", "2a", 0, 0, 0], ["S", "4i", 0.1951, 0, 0.7826]], "relaxed_in": "r²SCAN+rVV10", "before_relaxation": {"source": "a calculated one from the Alexandria database", "space_group": "C2/m", "cell": {"a": 13.442, "b": 4.093, "c": 8.668, "beta": 122.87}, "sites": [["Cs", "4i", 0.432, 0, 0.6541], ["Zn", "4i", 0.1906, 0, 0.0623], ["S", "2a", 0, 0, 0], ["S", "4i", 0.1996, 0, 0.7874]]}}, "values": {"formation_energy_eV_per_atom": -1.172, "energy_above_hull_meV_per_atom": 53, "cohesive_energy_eV_per_atom": 3.19, "band_gap_eV": 2.41, "gap_is_direct": false, "least_direct_gap_eV": 2.43, "density_g_per_cm3": 4.36, "volume_Å3_per_atom": 26.79, "magnetic_order": "none", "dimensions_of_bonding": 3, "is_polar": false, "nearest_neighbours_Å": {"Zn–S": 2.27, "Cs–S": 3.31}, "neighbours": {"Cs": "7 S at 3.31 to 3.82 Å", "Zn": "4 S (1 at 2.27, 2 at 2.40 and 1 at 2.43 Å) [ZnS₄ tetrahedron, angles 101 to 114°]", "S1": "2 Zn at 2.27 Å (180° apart) and 4 Cs at 3.31 Å", "S2": "3 Zn (2 at 2.40 and 1 at 2.43 Å) and 5 Cs (2 at 3.65, 2 at 3.66 and 1 at 3.82 Å)"}, "shortest_distances_of_other_pairs_Å": {"Zn–Zn": 3.06, "Cs–Cs": 3.9, "Cs–Zn": 3.9}, "lowest_mixture_of_other_formulas": [{"formula": "Cs2Zn3S4", "space_group": "Ibam", "share_of_atoms": 0.643, "formation_energy_eV_per_atom": -1.189, "structure_is_from": "the Materials Project"}, {"formula": "Cs2ZnS2", "space_group": "Ibam", "share_of_atoms": 0.357, "formation_energy_eV_per_atom": -1.29, "structure_is_by_analogy": true}], "energy_above_that_mixture_meV_per_atom": 53}, "notes_on_the_results": {"notes": ["Through its 4 S, Zn shares edges with 2 Zn, and corners with 3 Zn (Zn–S–Zn 113 to 180°). That count leaves out Cs.", "No moments survive from a start with parallel spins.", "The band gap is indirect, from the zone-boundary point k = (1, 0, −0.5) to Γ. The least direct gap lies at Γ. Here k is in the reciprocal axes of the conventional cell."], "on_the_method": {"known_error": "On compounds with a large volume per atom in our tests, it missed measured formation enthalpies by 0.06 eV per atom and volumes by 1.7% on average. Its competing phases and elements may have used any of our builds. Put on one zero, their energies agreed within 0.13 meV per atom in nine of ten, but about one magnetic run in fifty ended in another state."}}, "run_times": {"relaxation_and_ground_state": ["The learned potential PET-MAD, first guess at the structure, which DFT may not use (7 atoms): 11 s on 4 vCPUs (Intel Xeon).", "r²SCAN+rVV10 single point, 2 runs (7 atoms): 12 s (48 k-points, spin-polarised) and 23 s (216 k-points) on 4 vCPUs (Intel Xeon).", "r²SCAN+rVV10 relaxation (7 atoms, 48 k-points, 6 steps): 26 s on 4 vCPUs (Intel Xeon).", "r²SCAN+rVV10 single point with band energies (7 atoms, 48 k-points, bands at 106 k-points): 9 s on 16 vCPUs (Intel Xeon).", "r²SCAN+rVV10 single point with band energies (7 atoms, 48 k-points, bands at 21 k-points): 6 s on 4 vCPUs (Intel Xeon).", "Together these used 7.6 vCPU-minutes."]}}